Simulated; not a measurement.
{"formula": "CrRh7", "space_group": "Fm-3m", "property": "optical response and colour of a metal", "method": {"name": "r²SCAN", "program": "dft", "known_error": "In our tests on 21 metals, its reflectance near 633 nm missed the measured one by 4 percentage points in the median, but by 19 to 28 in copper, TiN and AuAl₂, and in an earlier test by 38 in VN."}, "notes": ["The spectrum is that of independent particles, without local fields or spin–orbit coupling. The free electrons' damping isn't calculated, but taken as 0.1 eV. The transitions between bands are smeared by 0.1 eV, and their lifetimes, which would smooth peaks and dips, are left out.", "A reflectance is a flat surface's at normal incidence, and the colour is that of its mirror reflection in daylight. They and ε are means over polarisations. The film is free-standing and has that mean ε, and the sunlight is AM1.5G. The sphere is far smaller than the wavelength, and a value for a range is a mean over photon energy. The dip is the lowest clear local minimum from 390 to 750 nm, and its place is only rough.", "These are the figures of the magnetic order that is given, and can change much with that order. The plasma energy and colour can be far off if the moments are false.", "The lowest plasmon is taken as the first energy at which ε₁ rises through zero with an ε₂ under 2, or under 5 if that zero is sharp. The strongest peak of energy loss can lie far higher. Over 8 eV ε₁ often grazes zero, so the plasmon can be many eV wide, and another zero could have counted. Its energy hasn't been tested against measurement.", "The remaining notes are on the crystal's structure and ground state.", "r²SCAN can give a metal moments that are too large, or that the real one lacks, and can choose the wrong order."], "structure": {"cell": {"a": 7.591}, "sites": [["Cr", "4a", 0, 0, 0], ["Rh", "4b", 0.5, 0.5, 0.5], ["Rh", "24d", 0, 0.25, 0.25]], "relaxed_in": "r²SCAN", "starting_structure": "a calculated one from the Alexandria database"}, "values": {"unscreened_plasma_energy_of_free_electrons_eV": 8.28, "lowest_plasmon_eV": 9.19, "interband_onset_eV": null, "reflectance_percent": {"450 nm": 73, "550 nm": 79, "633 nm": 81, "650 nm": 81}, "permittivity_at_633_nm": {"ε1": -33, "ε2": 30}, "dip_in_reflectance": {"wavelength_nm": 390, "reflectance_percent": 70}, "interband_ε2": {"0.5 eV": 141, "0.75 eV": 74, "1 eV": 58, "1.25 eV": 51, "1.5 eV": 46, "2 eV": 27, "3 eV": 16, "5 eV": 5.2}, "plasmonic_quality_−ε1/ε2_at_633_nm": 1.1, "colour_CIELAB": {"L*": 91, "a*": 0, "b*": 4, "C*": 4}, "sunlight_absorbed_by_an_opaque_piece_percent": 19, "daylight_through_a_10_nm_film_percent": 13, "absorption_of_a_small_sphere_in_water_um2_per_um3": {"400 to 700 nm": 8.0, "700 to 1350 nm": 1.7}, "mean_interband_ε2_from_800_to_2500_nm": 67}, "ground_state": {"method": "r²SCAN", "program": "dft", "energy_above_hull_meV_per_atom": 0, "magnetic_order": "ferromagnetic"}, "notes_on_the_results": {"notes": ["With the transitions between bands, the lowest plasmon lies at 9.19 eV, where the mean ε₁ rises through zero and ε₂, with the free electrons' part, is 1.2.", "The mean ε₂ of the transitions between bands is already over 1 at 0.3 eV, the lowest energy that is looked at, so no onset is given. A clear window, in which it stays under 1 just above the plasmon, is looked for only where the plasmon lies under 5 eV.", "The absorption of a small sphere of it in water has no strong, clear peak between 0.5 and 5 eV, but rises to 78 μm² per μm³ by 5 eV. The sphere's plasmon needs ε₁ near −3.5 and a small ε₂."]}, "run_times": {"this_property": ["r²SCAN single point with independent-particle optics (8 atoms, 9×9×9 k-mesh, 147 bands, k·p interpolation between the k-points, spin-polarised): 1.8 min on 4 vCPUs (AMD EPYC)."]}}